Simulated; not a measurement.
{"formula": "Cs2BaThS4", "space_group": "P2/m", "property": "effective masses", "method": {"name": "r²SCAN+rVV10 without spin–orbit coupling or phonons, as the bare bands' conductivity masses, averaged over each edge's carriers at 300 K", "program": "The DFT code and BoltzTraP2 26.3.1", "known_error": "We have no test on the bands of thorium, whose masses depend strongly on the functional."}, "notes": ["A carrier's mass is the harmonic mean over directions.", "The distance to the next band is the least at one k-point, among the states within 0.1 eV of the edge.", "In reality an actinide's 5f bands are much changed by spin–orbit coupling and by correlation, which are left out, so the figures for any edge that is made of them are only a rough guide.", "Coordinates of k are in the reciprocal axes of the conventional cell.", "The remaining notes are on the crystal's structure and ground state.", "The gap in r²SCAN+rVV10 is typically 20 to 30% too narrow, by our tests."], "values": {"electron_mass_mₑ": 0.64, "electron_masses_by_direction_mₑ": {"along b": 0.45, "along [101]": 0.54, "at 4° from [10−1]": 1.7}, "electron_density_of_states_mass_mₑ": 0.72, "effective_density_of_conduction_states_at_300_K_per_cm3": 1.5e+19, "conduction_bottom_at": "Γ", "distance_to_the_next_conduction_band_eV": 0.98, "hole_mass_mₑ": 1.3, "hole_masses_by_direction_mₑ": {"along b": 1.0, "at 2° from the normal to the bc plane": 1.1, "at 2° from c": 1.9}, "hole_density_of_states_mass_mₑ": 1.7, "effective_density_of_valence_states_at_300_K_per_cm3": 5.7e+19, "valence_top_at": "zone-boundary point k = (0.5, 0, −0.5)", "distance_to_the_next_valence_band_eV": 0.07}, "structure": {"cell": {"a": 7.734, "b": 4.359, "c": 8.4, "beta": 107.38}, "sites": [["Cs", "1a", 0, 0, 0], ["Cs", "1e", 0.5, 0.5, 0], ["Ba", "1f", 0, 0.5, 0.5], ["Th", "1g", 0.5, 0, 0.5], ["S", "2m", 0.2674, 0, 0.6932], ["S", "2n", 0.296, 0.5, 0.3117]], "relaxed_in": "r²SCAN+rVV10", "starting_structure": "a calculated one from the Alexandria database"}, "ground_state": {"method": "r²SCAN+rVV10", "program": "dft", "energy_above_hull_meV_per_atom": 0, "magnetic_order": "none"}, "run_times": {"this_property": ["r²SCAN+rVV10 single point with band energies, 5 runs (8 atoms, 36 k-points): from 8 s (bands at 63 k-points) to 12 s (bands at 320 k-points) on 16 vCPUs (AMD EPYC), summing to 49 s.", "BoltzTraP2, band interpolation and Boltzmann transport (8 atoms, 5 bands, 579 irreducible k-points): 6 s on 4 vCPUs (Intel Xeon).", "Together these used 13 vCPU-minutes."]}}